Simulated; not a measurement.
{"formula": "BaCu2F8", "space_group": "I422", "property": "electric field gradients and quadrupole couplings", "method": {"name": "r²SCAN", "program": "dft", "known_error": "In our tests on 74 crystals, 83 quadrupole couplings of various elements lay typically 10% from the measured ones, and within 25% four times in five, though small ones can be far off."}, "notes": ["The gradients are for atoms at rest. Vzz is the tensor's principal value of largest size. A coupling is the size of eQVzz/h, for the isotope's tabulated quadrupole moment Q (Stone, IAEA, INDC(NDS)-0833, 2021).", "The remaining notes are on the crystal's structure and ground state.", "In our tests on oxides and fluorides of Cu or Ag that is beyond divalent, the gap in r²SCAN was typically 45 to 65% narrower than HSE06's, which may itself be too wide."], "structure": {"cell": {"a": 5.521, "c": 11.716}, "sites": [["Ba", "2a", 0, 0, 0], ["Cu", "4d", 0, 0.5, 0.25], ["F", "16k", 0.1582, 0.3388, 0.855]], "relaxed_in": "r²SCAN", "starting_structure": "a calculated one, made by putting other elements into a structure from the Materials Project or the Crystallography Open Database and relaxing it with the learned potential PET-OMat"}, "values": {"sites": {"Ba": {"Vzz_1e21_V_per_m2": -7.69, "asymmetry": 0.0, "isotope": "137Ba", "quadrupole_coupling_size_MHz": 43.9, "highest_NQR_line_MHz": 21.9}, "Cu": {"Vzz_1e21_V_per_m2": -23.3, "asymmetry": 0.01, "Vzz_axis": "at right angles to c", "isotope": "63Cu", "quadrupole_coupling_size_MHz": 124, "highest_NQR_line_MHz": 62.0}, "F": {"Vzz_1e21_V_per_m2": 20.8, "asymmetry": 0.08}}}, "ground_state": {"method": "r²SCAN", "program": "dft", "energy_above_hull_meV_per_atom": 90, "magnetic_order": "none"}, "notes_on_the_results": {"notes": ["Among the atoms of Cu, Vzz lies along 2 different directions.", "By Löwdin's projections, Cu's d orbitals hold 8.95 electrons, and dxy + dx²−y² − (dxz + dyz)/2 − dz² is −0.91, with z along the axis of Vzz. These counts move charge from anions to cations, so they compare only between sites with like neighbours, and to about 0.03 electron. A positive imbalance makes Vzz more positive, but uneven p orbitals, which aren't counted, often outweigh it.", "The remaining notes are on the crystal's structure and ground state.", "Another structure of this formula, one built by analogy with a form of BaAu₂F₈, in space group I-4, lies 27 meV per atom below the crystal."]}, "run_times": {"this_property": ["r²SCAN single point with electric field gradients (11 atoms, 200 k-points): 15 s on 4 vCPUs (AMD EPYC).", "r²SCAN single point (11 atoms, 200 k-points): 17 s on 4 vCPUs (AMD EPYC).", "Together these used 2.1 vCPU-minutes."]}}